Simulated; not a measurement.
{"formula": "TaOI2", "space_group": "C2/m", "property": "point defect", "of": {"defect": "N on O's site"}, "method": {"name": "r²SCAN+rVV10 supercell at one k-point, searched from several starting structures in PBEsol, corrected for its size, and set against HSE06's band edges", "program": "VASP 6.6.1, with our DFT code for the band edges and the permittivity, and pydefect 0.10.1 for the correction", "known_error": "Twenty-four acceptors' levels were 0.26 eV from measured ones on average, and mostly too deep; formation energies were 0.5 eV off for Schottky and Frenkel pairs, nearly all in halides, and a like calculation of neutral oxygen vacancies was 0.8 eV off."}, "notes": ["Charges from +1 to −1 were calculated, in a supercell of 48 atoms whose images lie 10.9 Å apart. There, at one mean-value k-point, away from Γ, VASP relaxed ten defect structures with PBEsol, and then, with r²SCAN+rVV10, the best at each charge that the defect held. A relaxation stops, often at its first step in the second functional, once it is predicted to gain under 4 meV more in the first or 8 meV in the second, and that gain is counted. One that runs out of steps may have up to 50 meV left. The size correction (after Kumagai and Oba) uses a static permittivity of 6 to 43 by axis.", "Only the nearest neighbours are listed, so longer bonds may be left out.", "The remaining notes are on the crystal's structure and ground state.", "The gap of a halide in r²SCAN+rVV10 is typically 25 to 35% too narrow, by our tests."], "caution": "Some of these results are doubtful; see the notes after them.", "values": {"host_band_gap_eV": 1.68, "stable_charges": [0, -1], "transition_levels": [{"charges": "0/-1", "above_valence_band_eV": 0.58, "below_conduction_band_eV": 1.09}], "formation_energy_with_fermi_level_at_valence_band_top_eV": {"0": 2.65, "-1": 3.24}, "formation_energy_with_fermi_level_in_mid_gap_eV": 2.4, "growth_for_these_energies": {"chemical_potentials_from_elements_at_0_K_eV": {"N": -2.78, "O": -4.29}, "in_equilibrium_with": ["solid Ta₃I₇ from the Materials Project", "solid Ta₂N from the Materials Project", "solid Ta₂O₅ (structure by analogy)"]}, "unpaired_electrons": {"0": 1, "-1": 0}, "capture_of_a_carrier": {"charge_before": 0, "captures": "electron", "zero_phonon_line_eV": 1.09, "relaxation_energy_eV": 0.44, "mean_phonon_energy_meV": 42, "huang_rhys_factor": 10.4, "classical_barrier_to_nonradiative_capture_eV": 0.24, "emission_peak_if_radiative_eV": 0.65, "emission_width_at_300_K_eV": 0.39}}, "structure": {"cell": {"a": 15.443, "b": 3.864, "c": 7.461, "beta": 105.29}, "sites": [["Ta", "4i", 0.0004, 0, 0.2945], ["O", "4i", 0.5007, 0, 0.2874], ["I", "4i", 0.1263, 0, 0.0679], ["I", "4i", 0.1547, 0, 0.5863]], "relaxed_in": "r²SCAN+rVV10", "starting_structure": "a measured one from the Crystallography Open Database"}, "ground_state": {"method": "r²SCAN+rVV10", "program": "our DFT code", "energy_above_hull_meV_per_atom": 0, "magnetic_order": "none"}, "notes_on_the_results": {"notes": ["Aligned by the mean electrostatic potential, HSE06's valence-band top lies 0.36 eV below r²SCAN+rVV10's, and its conduction-band bottom 0.20 eV above r²SCAN+rVV10's, whose gap is 1.12 eV with the supercell's settings. These values leave out spin–orbit coupling, which narrows the ground state's gap by 0.04 eV. Unless it is said below, a deep level stays put while those edges move, so its depth changes by that edge's shift.", "At a charge of −1, it has 2 Ta at 1.90 Å, where O had 2 Ta at 1.93 Å. At a charge of 0, with one unpaired electron and 88% of the atoms' spin on two Ta, it has 2 Ta at 1.87 to 1.93 Å, where O had 2 Ta at 1.93 Å.", "By these energies the crystal can't form from I₂ and O₂ at 1000 K and 1 bar (−1.06 eV for I and −1.10 eV for O), so the growth that needs the least of those gases is taken, whether or not it is the best.", "At a charge of 0 the defect can capture an electron from the conduction-band bottom, which frees 1.09 eV. The atoms then move, by 3.2 amu^½ Å in mass-weighted distance, and give 0.44 eV to phonons, so the emission peaks at 0.65 eV. Of that relaxation, 0.18 eV is the correction for the cell's size, mostly for the ions' polarisation beyond it. The motion and its forces are only those within the cell. By the forces that set off that motion, the phonons' mean energy is 42 meV, and so the Huang–Rhys factor is 10. That makes the band 0.32 eV wide at half its height in the cold, and 0.39 eV at 300 K. The two states' parabolas cross 0.24 eV up, which is the classical barrier to capture without light. Any error in HSE06's gap passes into these energies. Stiff modes rule the phonons' mean energy, so the Huang–Rhys factor is a lower bound. In our tests in GaN, this method's emission peaks were 0.15 to 0.9 eV too low.", "With the Fermi level at the valence-band top, the formation energy is 4.57 eV at a charge of +1. By these runs that charge is never stable, and in a larger cell the defect may not keep it."]}, "run_times": {"this_property": ["Our DFT code, r²SCAN single point (8 atoms, 48 k-points): 9 s on 4 vCPUs (Intel Xeon Platinum 8375C).", "Our DFT code, r²SCAN single point (8 atoms, 200 k-points): 3 s on one H100 GPU.", "Our DFT code, r²SCAN single point with band energies, 4 runs (8 atoms): from 5 s (48 k-points, bands at 10 k-points) to 16 s (48 k-points, bands at 109 k-points) on 4 vCPUs, summing to 38 s.", "Our DFT code, HSE06 single point with band energies (8 atoms, 80 k-points, bands at 4 k-points): 2.5 min on 16 vCPUs (AMD EPYC).", "Our DFT code, r²SCAN DFPT Γ-point phonons, permittivity and Born charges with their ground state (8 atoms, 120 k-points, further k-points of its own for the field's response): 5 s on one H100 GPU.", "pydefect, finite-size charge corrections, 26 runs: 2 to 3 s each on 4 vCPUs, summing to 64 s.", "Its runs, timed or not, include those on the perfect crystal, and any on an element, but not those behind its hull of competing phases."]}}